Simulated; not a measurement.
{"formula": "TlAlSe2", "space_group": "I4/mcm", "property": "Seebeck coefficient against doping and temperature", "of": {"carriers": "holes"}, "method": {"name": "Boltzmann equation at a constant relaxation time, on r²SCAN's bands with spin–orbit coupling and without rVV10", "program": "The DFT code and BoltzTraP2 26.3.1", "known_error": "In our tests on 18 doped crystals with gaps under 1 eV in r²SCAN, it missed 76 measured coefficients by 24 μV/K in the median, and nine in ten by under 100."}, "notes": ["BoltzTraP2 interpolated the bands from 127 k-points that symmetry leaves distinct, and misses further points near the edges by about 1 meV.", "Each mass is that of one parabolic band with as many holes and the same conductivity or Seebeck coefficient. Those are of the holes alone, and count the undoped crystal's own among them.", "The values without an axis are for grains of all orientations side by side.", "While one sign of carrier conducts, the coefficient depends on how the relaxation time changes with energy, and not on its length. The second set of values has scattering in proportion to the density of states, which in doped crystals missed measurements by more, nearly always falling short, and sometimes had the wrong sign.", "The highest power factor is sought among the dopings of 10¹⁷ to 10²¹ per cm³ that give the coefficient the carriers' own sign, and leave the Fermi level within 0.5 eV of the gap.", "Doping only moves the Fermi level in the static crystal's bands, which is crude at 10²¹ per cm³. Phonon drag and polarons are left out, and whether the crystal can be so doped or so heated isn't calculated.", "The remaining notes are on the crystal's structure and ground state.", "The measured crystal that matches it was made under high pressure, and may be only metastable at normal pressure.", "Without spin–orbit coupling, a narrow gap in r²SCAN+rVV10 of a compound of Sb, Te, Hg or Tl can be too wide as well as too narrow.", "With spin–orbit coupling a gap in r²SCAN+rVV10 is usually too narrow, so it needn't be nearer the real one than the gap without."], "caution": "Some of these results are doubtful; see the notes after them.", "values": {"net_doping_per_cm3": [1e+18, 1e+19, 1e+20, 1e+21], "seebeck_coefficient_microvolt_per_K": {"300 K": [516, 320, 134, 26], "600 K": [571, 393, 199, 51], "900 K": [48, 404, 242, 76]}, "seebeck_coefficient_with_scattering_by_density_of_states_microvolt_per_K": {"300 K": [474, 281, 110, 7], "600 K": [446, 358, 168, 16], "900 K": [-299, 256, 203, 29]}, "seebeck_coefficient_by_axis_microvolt_per_K": {"a": {"300 K": [516, 319, 132, 23], "600 K": [579, 391, 197, 46], "900 K": [261, 418, 237, 69]}, "c": {"300 K": [522, 326, 150, 47], "600 K": [453, 424, 236, 89], "900 K": [-399, 266, 290, 126]}}, "conductivity_over_relaxation_time_1e18_per_ohm_m_s": {"300 K": [0.049, 0.49, 4.7, 33], "600 K": [0.046, 0.45, 4.3, 32], "900 K": [0.14, 0.42, 3.9, 29]}, "conductivity_over_relaxation_time_by_axis_1e18_per_ohm_m_s": {"a": {"300 K": [0.07, 0.7, 6.7, 44], "600 K": [0.064, 0.63, 6.1, 42], "900 K": [0.14, 0.58, 5.4, 39]}, "c": {"300 K": [0.0078, 0.077, 0.76, 11], "600 K": [0.0093, 0.083, 0.84, 11], "900 K": [0.14, 0.11, 0.93, 11]}}, "undoped_seebeck_coefficient_microvolt_per_K": {"600 K": -166, "900 K": -135}, "undoped_seebeck_coefficient_with_scattering_by_density_of_states_microvolt_per_K": {"600 K": -499, "900 K": -347}, "undoped_seebeck_coefficient_by_axis_microvolt_per_K": {"a": {"600 K": 115, "900 K": 88}, "c": {"600 K": -589, "900 K": -437}}, "undoped_conductivity_over_relaxation_time_1e18_per_ohm_m_s": {"600 K": 0.011, "900 K": 0.15}, "undoped_conductivity_over_relaxation_time_by_axis_1e18_per_ohm_m_s": {"a": {"600 K": 0.01, "900 K": 0.13}, "c": {"600 K": 0.013, "900 K": 0.19}}, "undoped_carriers_of_each_sign_per_cm3": {"600 K": 8.3e+16, "900 K": 1.2e+18}, "fermi_level_below_the_valence_band_top_eV": {"300 K": [-0.09, -0.03, 0.05, 0.3], "600 K": [-0.24, -0.12, 0.02, 0.29], "900 K": [-0.36, -0.22, -0.03, 0.27]}, "conductivity_mass_in_electron_masses": {"300 K": [0.57, 0.57, 0.6, 0.85], "600 K": [0.63, 0.63, 0.65, 0.89], "900 K": [0.7, 0.7, 0.72, 0.96]}, "seebeck_mass_in_electron_masses": {"300 K": [1.2, 1.2, 1.1, 0.86], "600 K": [1.1, 1.1, 1.0, 0.87], "900 K": [1.0, 1.0, 0.98, 0.88]}, "highest_power_factor_over_relaxation_time_1e10_W_per_m_K2_s": {"300 K": 8.6, "600 K": 18, "900 K": 26}, "doping_at_that_power_factor_per_cm3": {"300 K": 7e+19, "600 K": 2e+20, "900 K": 3e+20}, "seebeck_coefficient_at_that_power_factor_microvolt_per_K": {"300 K": 160, "600 K": 166, "900 K": 168}, "gap_of_these_bands_eV": 0.63}, "structure": {"cell": {"a": 8.073, "c": 6.348}, "sites": [["Tl", "4a", 0, 0, 0.25], ["Al", "4b", 0, 0.5, 0.25], ["Se", "8h", 0.1593, 0.6593, 0]], "relaxed_in": "r²SCAN+rVV10", "starting_structure": "a calculated one from the Materials Project"}, "ground_state": {"method": "r²SCAN+rVV10", "program": "dft", "energy_above_hull_meV_per_atom": 0, "magnetic_order": "none"}, "notes_on_the_results": {"notes": ["The undoped crystal's own electrons and holes change the coefficient by 10 μV/K or more up to 10¹⁸ per cm³ at 600 K and up to 10¹⁹ at 900 K, and the second set's often at heavier doping and lower temperature too. Those values hang on the gap, and on giving electrons and holes the same relaxation time. r²SCAN usually makes a gap too narrow. HSE06 gives these bands a gap of 0.79 eV.", "The bands have a gap of 0.63 eV, against a gap of 0.84 eV without spin–orbit coupling.", "Within 0.3 eV of their top, the valence bands have maxima at a point near k = (0, 0, 0.69) (2 valleys). Here k is in the reciprocal axes of the conventional cell. Valleys with a barrier of under 15 meV between them count as one.", "The undoped values hang on the gap, and the coefficient above all on the assumption that electrons and holes have the same relaxation time. At 600 K they hold only for a perfect crystal, since a real one's defects can outnumber so few carriers. At 300 K the gap is too wide for the sums to give them."]}, "run_times": {"this_property": ["r²SCAN single point, 2 runs (8 atoms): 7 s (45 k-points) and 10 s (192 k-points) on 4 vCPUs (AMD EPYC).", "r²SCAN single point with band energies, 3 runs (8 atoms, 5×5×5 k-mesh): from 7 s (bands at 17 k-points) to 18 s (bands at 96 k-points) on 4 vCPUs (AMD EPYC), summing to 33 s.", "r²SCAN+SOC single point with band energies, 3 runs (8 atoms, 96 k-points): from 8 s (bands at 27 k-points) to 15 s (bands at 62 k-points) on 16 vCPUs, summing to 36 s.", "BoltzTraP2, band interpolation and Boltzmann transport (8 atoms, 5 bands, 127 irreducible k-points): 4 s on 4 vCPUs (AMD EPYC).", "BoltzTraP2, band interpolation and search for valleys (8 atoms, 5 bands, 127 irreducible k-points): 2 s on 4 vCPUs (AMD EPYC).", "Together these used 13 vCPU-minutes."]}}